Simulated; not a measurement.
{"formula": "Fe6RhIr", "space_group": "P4/mmm", "property": "Bader charges", "method": {"name": "r²SCAN, with Bader's analysis of the density", "program": "our DFT code", "known_error": "In our tests on over 100 crystals, our DFT code's and VASP's mean charges of an element differed by 0.01 e in the median, and by about 0.3 e at most, in perchlorates, where our DFT code's match a calculation with all the electrons."}, "notes": ["Sites are numbered by element in the order of the structure's list, and are given only where an element's atoms differ by 0.05 e or more.", "A Bader charge is not an oxidation state: in a salt it's usually smaller, and in an alloy it also counts how the atoms share the space.", "Our own script averages the atoms' charges, and gives any maximum of the density on a bond between two like atoms of a non-metal or metalloid to those atoms.", "Electrons between the atoms, as in an electride, count as an atom's unless the density has a maximum there.", "The values leave out spin–orbit coupling.", "The remaining notes are on the crystal's structure and ground state.", "r²SCAN puts the magnetic metals Cr, Fe and Co too low in energy beside many of their compounds, so one that has been made can seem unstable, most of all where that element is among its competing phases.", "The magnetic orders were compared without spin–orbit coupling, which is strong on Rh and Ir, and can change which is lowest.", "r²SCAN can give a metal moments that are too large, or that the real one lacks, and can choose the wrong order."], "structure": {"cell": {"a": 5.885, "c": 2.932}, "sites": [["Fe", "2e", 0, 0.5, 0.5], ["Fe", "4j", 0.2491, 0.2491, 0], ["Rh", "1b", 0, 0, 0.5], ["Ir", "1d", 0.5, 0.5, 0.5]], "relaxed_in": "r²SCAN", "starting_structure": "a calculated one from the Alexandria database"}, "values": {"mean_charges_e": {"Fe": 0.33, "Rh": -0.84, "Ir": -1.13}, "charges_of_unlike_sites_e": {"Fe1": 0.17, "Fe2": 0.4}, "mean_basin_volumes_Å3": {"Fe": 11.1, "Rh": 16.5, "Ir": 18.4}}, "ground_state": {"method": "r²SCAN", "program": "our DFT code", "energy_above_hull_meV_per_atom": 8, "magnetic_order": "ferromagnetic"}, "run_times": {"this_property": ["Our DFT code, r²SCAN single point with Bader charges (8 atoms, 882 k-points, spin-polarised): 87 s on 4 vCPUs (AMD EPYC)."]}}